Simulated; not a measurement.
{"formula": "NbSiO4", "space_group": "I4_1/amd", "property": "electric field gradients and quadrupole couplings", "method": {"name": "r²SCAN", "program": "dft", "known_error": "In our tests on 74 crystals, none a known magnet or with a U, 83 quadrupole couplings lay typically 10% from the measured ones, but small ones can be far off, and in four salts with nearly degenerate d orbitals Fe's Mössbauer splittings were mostly 1.6 to 3 times too large."}, "notes": ["The gradients are for atoms at rest. Vzz is the tensor's principal value of largest size. A coupling is the size of eQVzz/h, for the isotope's tabulated quadrupole moment Q (Stone, IAEA, INDC(NDS)-0833, 2021).", "The gradients are those of the magnetic state, whose order, uneven filling of the orbitals or slight distortion can give a site a gradient or an asymmetry that the structure's symmetry forbids. Where it makes a site's atoms differ, the largest is given. An NQR line leaves out the hyperfine field of that order, which would split it.", "The remaining notes are on the crystal's structure and ground state.", "r²SCAN can choose the wrong magnetic order, or give one to a crystal that really has none."], "caution": "The crystal's structure or ground state is in some doubt; see the notes after the results.", "values": {"sites": {"Nb": {"Vzz_1e21_V_per_m2": 16.2, "asymmetry": 0.0, "Vzz_axis": "along c", "isotope": "93Nb", "quadrupole_coupling_size_MHz": 125, "highest_NQR_line_MHz": 20.8}, "Si": {"Vzz_1e21_V_per_m2": -2.6, "asymmetry": 0.0}, "O": {"Vzz_1e21_V_per_m2": -6.03, "asymmetry": 0.41, "isotope": "17O", "quadrupole_coupling_size_MHz": 3.73, "highest_NQR_line_MHz": 1.09}}}, "structure": {"origin_choice": 2, "cell": {"a": 6.612, "c": 5.861}, "sites": [["Nb", "4a", 0, 0.75, 0.125], ["Si", "4b", 0, 0.25, 0.375], ["O", "16h", 0, 0.0702, 0.1876]], "relaxed_in": "r²SCAN", "starting_structure": "a calculated one from the Alexandria database"}, "ground_state": {"method": "r²SCAN", "program": "dft", "energy_above_hull_meV_per_atom": 101, "magnetic_order": "antiferromagnetic"}, "notes_on_the_results": {"notes": ["By Löwdin's projections, Nb's d orbitals hold 3.09 electrons, and dxy + dx²−y² − (dxz + dyz)/2 − dz² is +0.66, with z along the axis of Vzz. These counts move charge from anions to cations, so they compare only between sites with like neighbours, and to about 0.03 electron. A positive imbalance makes Vzz more positive, but uneven p orbitals, which aren't counted, often outweigh it.", "The remaining notes are on the crystal's structure and ground state.", "Without a U, the gap in r²SCAN of a compound with moments on an open d shell can be several times too narrow."]}, "run_times": {"this_property": ["r²SCAN single point with electric field gradients (12 atoms, 7×7×7 k-mesh, spin-polarised): 34 s on 4 vCPUs (AMD EPYC).", "r²SCAN single point (12 atoms, 7×7×7 k-mesh, spin-polarised): 39 s on 4 vCPUs (AMD EPYC).", "Together these used 4.9 vCPU-minutes."]}}